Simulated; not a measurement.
{"formula": "Sr2MnSbSe5", "space_group": "Cmc2_1", "property": "Bader charges", "method": {"name": "r²SCAN+rVV10, with Bader's analysis of the density", "program": "our DFT code", "known_error": "In our tests on over 100 crystals, our DFT code's and VASP's mean charges of an element differed by 0.01 e in the median, and by about 0.3 e at most, in perchlorates, where our DFT code's match a calculation with all the electrons."}, "notes": ["Sites are numbered by element in the order of the structure's list, and are given only where an element's atoms differ by 0.05 e or more.", "A Bader charge is not an oxidation state: in a salt it's usually smaller, and in an alloy it also counts how the atoms share the space.", "Our own script averages the atoms' charges, and gives any maximum of the density on a bond between two like atoms of a non-metal or metalloid to those atoms.", "Electrons between the atoms, as in an electride, count as an atom's unless the density has a maximum there.", "The values leave out spin–orbit coupling.", "The remaining notes are on the crystal's structure and ground state.", "Without a U, r²SCAN+rVV10 can turn an insulating sulfide or selenide with moments into a metal, as r²SCAN did GaV₄S₈ in our tests, though most such metals had no gap in HSE06 either.", "r²SCAN+rVV10 can give a metal moments that are too large, or that the real one lacks, and can choose the wrong order."], "caution": "The crystal's structure or ground state is in some doubt; see the notes after the results.", "values": {"mean_charges_e": {"Sr": 1.52, "Mn": 1.08, "Sb": 1.04, "Se": -1.03}, "charges_of_unlike_sites_e": {"Se1": -0.94, "Se2": -0.96, "Se3": -0.98, "Se4": -1.1, "Se5": -1.17}, "mean_basin_volumes_Å3": {"Sr": 19.2, "Mn": 13.6, "Sb": 22.5, "Se": 33.0}}, "structure": {"cell": {"a": 4.148, "b": 18.08, "c": 12.759}, "sites": [["Sr", "4a", 0, 0.1112, 0], ["Sr", "4a", 0, 0.1264, 0.3562], ["Mn", "4a", 0, 0.4479, 0.2638], ["Sb", "4a", 0, 0.2048, 0.6544], ["Se", "4a", 0, 0.026, 0.6688], ["Se", "4a", 0, 0.2853, 0.0049], ["Se", "4a", 0, 0.3138, 0.3166], ["Se", "4a", 0, 0.3493, 0.676], ["Se", "4a", 0, 0.4912, 0.9311]], "relaxed_in": "r²SCAN+rVV10", "starting_structure": "a calculated one from the Alexandria database"}, "ground_state": {"method": "r²SCAN+rVV10", "program": "our DFT code", "energy_above_hull_meV_per_atom": 59, "magnetic_order": "ferromagnetic", "kind_of_order_is_decided_in_this_method": false}, "notes_on_the_results": {"notes": ["The remaining notes are on the crystal's structure and ground state.", "The magnetic order is undecided, since the lowest states are too close to rank with confidence."]}, "run_times": {"this_property": ["Our DFT code, r²SCAN+rVV10 single point with Bader charges (18 atoms, 192 k-points, spin-polarised): 3.1 min on 16 vCPUs (AMD EPYC)."]}}